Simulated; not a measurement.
{"formula": "C4SBr4", "space_group": "Pc", "property": "refractive index and optical absorption", "method": {"name": "r²SCAN+rVV10 by independent particles, moved to HSE06's gap, without excitons, local fields, phonons or spin–orbit coupling", "program": "dft", "known_error": "In our tests on three crystals of molecules or rare-gas atoms the refractive index was 6 to 9% too high, partly because their relaxed cells are denser than the measured ones."}, "notes": ["Local fields, which are strong in a molecule or a molecular ion, would lower the index most along its bonds, and can halve the birefringence.", "The onsets rest on HSE06's gap, which is too narrow in such crystals, and leave out excitons, which lower a real edge and so take back much of that error, or reverse it. In our two tests, that gap lay 0.3 and 0.4 eV above the measured edge of absorption.", "The remaining notes are on the crystal's structure and ground state.", "In a crystal of molecules, the gap in r²SCAN+rVV10 was typically 35 to 45% narrower than by G₀W₀ in our tests."], "values": {"refractive_index_at_long_wavelengths": 1.94, "electronic_permittivity": 3.75, "refractive_index_at_589_nm": 1.99, "refractive_index_at_589_nm_by_polarisation": {"along b": 1.76, "along c": 2.04, "perpendicular to the bc plane": 2.15}, "birefringence_at_long_wavelengths": 0.35, "birefringence_at_589_nm": 0.389, "abbe_number": 24, "onset_of_direct_absorption_at_1_per_μm_eV": 4.09, "onset_above_band_gap_eV": 0.22, "onset_of_direct_absorption_at_10_per_μm_eV": 4.42, "direct_absorption_at_589_nm_per_μm": 0, "efficiency_of_an_ideal_solar_cell_0.5_μm_thick_by_direct_absorption_percent": 0.0}, "structure": {"cell": {"a": 8.757, "b": 3.934, "c": 12.361, "beta": 111.85}, "sites": [["C", "2a", 0, 0.1493, 0], ["C", "2a", 0.0632, 0.2955, 0.1082], ["C", "2a", 0.2388, 0.3019, 0.1536], ["C", "2a", 0.3023, 0.1619, 0.078], ["S", "2a", 0.1514, 0.018, 0.9525], ["Br", "2a", 0.3693, 0.477, 0.2995], ["Br", "2a", 0.5221, 0.1264, 0.0957], ["Br", "2a", 0.7806, 0.0823, 0.9052], ["Br", "2a", 0.9331, 0.468, 0.1859]], "relaxed_in": "r²SCAN+rVV10", "starting_structure": "a calculated one from the Materials Cloud three-dimensional crystals database, as copied in the data set Massive Atomic Diversity"}, "ground_state": {"method": "r²SCAN+rVV10", "program": "dft", "energy_above_hull_meV_per_atom": 286, "magnetic_order": "none"}, "notes_on_the_results": {"notes": ["Every transition is moved up by 0.86 eV, which makes the least direct gap 3.88 eV, as in HSE06. That is also its band gap, to within 0.02 eV.", "The transition across r²SCAN+rVV10's least direct gap, at Γ, is forbidden or nearly so: its Kane energy 2|p|²/m is under 0.01 eV. The first transition at that point whose mean Kane energy is 1 eV or more lies 1.21 eV higher.", "Some polarisation reaches 1 per μm at 4.03 eV, and at 4.63 eV all of them do, a spread of 0.60 eV. The first polarisation lies perpendicular to the bc plane and the last along b, 90° apart.", "Up to 11 eV, the mean ε₂, smoothed by 0.1 eV, has peaks of 4.2 at 5.3 eV, 3.4 at 6.7 eV, 3.9 at 8.4 eV and 5.3 at 9.4 eV."]}, "run_times": {"this_property": ["HSE06 single point with band energies (18 atoms, 18 k-points, bands at 7 k-points): 14 s on 16 vCPUs (AMD EPYC).", "r²SCAN+rVV10 single point with independent-particle optics (18 atoms, 48 k-points, 24-point k-mesh for the optics, 125 bands, k·p interpolation between the k-points): 44 s on 4 vCPUs (AMD EPYC).", "r²SCAN+rVV10 single point with independent-particle optics (18 atoms, 48 k-points, 1 k-point for the optics, 35 empty bands): 21 s on 16 vCPUs (Intel Xeon).", "Together these used 12 vCPU-minutes."]}}